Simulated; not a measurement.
{"formula": "Sc5Ga2Bi2", "space_group": "Cmce", "property": "relaxed structure and formation energy", "method": {"name": "r²SCAN", "program": "our DFT code", "known_error": "On compounds other than oxides and halides in our tests, it missed measured formation enthalpies by 0.06 eV per atom and volumes by 1.6% on average. Its competing phases and elements may have used any of our builds. Put on one zero, their energies agreed within 0.13 meV per atom in nine of ten, but about one magnetic run in fifty ended in another state."}, "notes": ["A learned potential took the relaxation's first steps, and DFT finished it. No distortion of lower symmetry was looked for, except any that an order of spins or orbitals brings, so the crystal may be unstable against one.", "The values with spin–orbit coupling rest on a further run, with no atom moved and the spins started along c. All the others leave it out. In our tests on six compounds, our DFT code and VASP differed by 0.01 eV per atom on average in the coupling's effect on the formation energy.", "The hull is built from a list of measured and predicted phases of these elements, in the same method. Most of those were relaxed by a learned potential and then loosely by DFT, which in a few left the potential's cell as it was.", "In our tests the cohesive energies of 22 transition metals missed by 0.4 eV per atom on average, and a compound carries its elements' errors in proportion.", "Without spin–orbit coupling, which lowers free atoms of Tl, Pb, Bi and Po, the cohesive energy is too high.", "The states at the Fermi level are averaged over about 0.1 eV.", "A label such as Sc1 counts that element's sites, in the structure's order.", "The formation energy is relative to hcp Sc (ferromagnetic in r²SCAN, unlike the real metal; the moments lower that metal by about 40 meV per Sc atom), α-Ga and rhombohedral Bi.", "Our list of phases has no other structure of this formula, so none was compared."], "caution": "Some of these results are doubtful; see the notes after them.", "values": {"formation_energy_eV_per_atom": -0.771, "energy_above_hull_meV_per_atom": 0, "cohesive_energy_eV_per_atom": 4.15, "band_gap_eV": 0.0, "states_at_fermi_level_per_eV_per_atom": 0.35, "unenhanced_sommerfeld_coefficient_mJ_per_K2_per_mol_of_atoms": 0.84, "density_g_per_cm3": 6.28, "volume_Å3_per_atom": 22.99, "magnetic_order": "ferromagnetic", "kind_of_order_is_decided_in_this_method": false, "net_moment_μB_per_formula_unit": 0.9, "formation_energy_with_spin_orbit_eV_per_atom": -0.756, "band_gap_with_spin_orbit_eV": 0.0, "states_at_fermi_level_with_spin_orbit_per_eV_per_atom": null, "dimensions_of_bonding": 3, "is_polar": false, "nearest_neighbours_Å": {"Ga–Ga": 2.72, "Sc–Ga": 2.83, "Sc–Bi": 3.03}, "neighbours": {"Sc1": "4 Ga (2 at 2.95 and 2 at 2.97 Å), 2 Bi at 3.03 Å and 8 Sc (4 at 3.33 and 4 at 3.34 Å)", "Sc2": "3 Ga (1 at 2.83 and 2 at 2.88 Å), 3 Bi (2 at 3.05 and 1 at 3.06 Å) and 4 Sc at 3.33 to 3.62 Å", "Ga": "1 Ga at 2.72 Å and 8 Sc at 2.83 to 2.97 Å", "Bi": "7 Sc (1 at 3.03, 4 at 3.05 and 2 at 3.06 Å)"}, "shortest_distances_of_other_pairs_Å": {"Bi–Bi": 3.96}, "lowest_mixture_of_other_formulas": [{"formula": "Sc3Ga2", "space_group": "I4/mcm", "share_of_atoms": 0.556, "formation_energy_eV_per_atom": -0.643, "structure_is_from": "the Materials Project"}, {"formula": "ScBi", "space_group": "P6_3/mmc", "share_of_atoms": 0.444, "formation_energy_eV_per_atom": -0.85, "structure_is_from": "our own calculations"}], "energy_above_that_mixture_meV_per_atom": -36}, "structure": {"cell": {"a": 14.638, "b": 7.515, "c": 7.524}, "sites": [["Sc", "4a", 0, 0, 0], ["Sc", "16g", 0.1236, 0.1671, 0.3324], ["Ga", "8f", 0, 0.1288, 0.6271], ["Bi", "8d", 0.2073, 0, 0]], "relaxed_in": "r²SCAN", "before_relaxation": {"source": "a calculated one from the Alexandria database", "space_group": "Cmce", "cell": {"a": 14.705, "b": 7.541, "c": 7.547}, "sites": [["Sc", "4a", 0, 0, 0], ["Sc", "16g", 0.1234, 0.1671, 0.3318], ["Ga", "8f", 0, 0.1306, 0.629], ["Bi", "8d", 0.2085, 0, 0]]}}, "notes_on_the_results": {"notes": ["The relaxed crystal is itself among the listed phases, one from Alexandria.", "The magnetic order is undecided, since the lowest states are too close to rank with confidence. DFT often gives a metal weak moments that the real one lacks, so this one's may not be real.", "No value is given for the states at the Fermi level with spin–orbit coupling, since the states vary too steeply with energy there for an average to describe them."]}, "run_times": {"relaxation_and_ground_state": ["The learned potential PET-MAD, first guess at the structure, which DFT may not use (18 atoms): 11 s on 4 vCPUs (AMD EPYC).", "Our DFT code, r²SCAN single point, 7 runs: from 18 s (18 atoms, 3×3×3 k-mesh, spin-polarised) to 3.9 min (36 atoms, 45 k-points, spin-polarised, light settings) on 4 vCPUs, summing to 11 min.", "Our DFT code, r²SCAN single point, 5 runs (spin-polarised): from 63 s (36 atoms, 48 k-points, light settings) to 2.1 min (18 atoms, 240 k-points) on 16 vCPUs, summing to 8.1 min.", "Our DFT code, r²SCAN single point (36 atoms, 72 k-points, spin-polarised, light settings): 9 s on one H100 GPU.", "Our DFT code, r²SCAN relaxation (18 atoms, 90 k-points, spin-polarised, 4 steps): 2.0 min on 4 vCPUs (Intel Xeon 6975P-C).", "Our DFT code, r²SCAN single point with band energies, 4 runs (18 atoms, 240 k-points, spin-polarised): from 69 s (bands at 20 k-points) to 86 s (bands at 122 k-points) on 16 vCPUs, summing to 5.0 min.", "Our DFT code, r²SCAN single point with density of states (18 atoms, 48 k-points, 384-point k-mesh for the density of states, spin-polarised): 33 s on 16 vCPUs (AMD EPYC).", "Our DFT code, r²SCAN+SOC single point with density of states (18 atoms, 48 k-points, 384-point k-mesh for the density of states): 11 min on 16 vCPUs (AMD EPYC).", "Together these used 7.5 vCPU-hours and 9 s of an H100."]}}